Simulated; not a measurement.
{"step": "H in the N vacancy → the vacancy + H on a nearby anion, in a cell of charge +2", "site": "a vacancy of N", "place": "0.2 Å into the Si from interface 1, Si(001) under Si₂N₂O", "stack": "Si₂N₂O on Si(001)", "series": ["the reactions of one N vacancy (at N134, a vacancy of N) in a stack of Si₂N₂O on Si(001), by the reagent", "the step H in the N vacancy → the vacancy + H on a nearby anion, in a cell of charge +2, at the N vacancy of amorphous Si₂N₂O in a stack of Si₂N₂O on Si(001), by its depth at interface 1, Si(001) under Si₂N₂O"], "model": "The clean cell has 244 atoms and is 11.5 × 11.5 Å in the plane. It repeats 18 Å of Si and 10 Å of amorphous Si₂N₂O, with no vacuum. In the plane the Si has r²SCAN's lattice constant (a = 5.444 Å). The film is one small, fully bonded network of about 2.9 g/cm³, which stands in for the glass. The channel's atoms with one, two and three bonds to O or N number 2, 6 and 1 at interface 1, and 2, 6 and 1 at interface 2. The cell is one of 48 networks that were annealed by switching bonds under a model of springs, with eight H atoms on chosen sorts of site. The learned potential PET-MAD relaxed the lowest, and r²SCAN chose among eight for a low energy, a clean gap, a small field in the channel and a usual density. The first choice broke bonds as it aged, and this is a later one. The cell was aged until 47 anneals and pushes with PET-MAD proposed nothing that r²SCAN put 0.01 eV lower. r²SCAN then relaxed its atoms and its period. A real interface has many local structures, and this is only one.", "method": "Plane-wave PAW DFT in our DFT code, with waves that fade out about a cutoff of 510 eV and end at 561, the one k-point (¼, ¼, ¼) and 0.01 eV of Gaussian smearing. A model of springs sketched routes for this step, with its possible partners and the sides from which they meet. A learned potential followed those, and proposed 4 routes. The meta-GGA r²SCAN took a single point at each one's top, and relaxed the ends of each, with all atoms free in a fixed lattice. It ran a climbing-image nudged elastic band of five inner images on 2 of them, and the one with about the lowest top is given, with a preference for the named bonds and for low ends. The screened hybrid HSE06 then relaxed that route's ends and band again. The values in the double range-separated hybrid HISS are single points on HSE06's structures. A charge's periodic images are removed by this study's own solution of Komsa and Pasquarello's model for layered dielectrics. A band edge is the bulk's in the same functional, lined up by the potential in its layer. Every functional's start, top and end were solved with a search for lower electronic states. This is one step at one site of one model, and another mechanism can be lower. The energies have no vibrations, tunnelling or temperature.", "known_errors": "Against 10 measured activation energies of H₂'s reaction with dangling bonds and of the H's loss, with zero-point terms, HSE06 was 0.35 eV off on average (16% of their size). That missed our marks, but beat predicting no change between like cases. The others' mean misses were: HISS 0.36 eV (17%), r²SCAN 0.39 eV (18%). At the Si and Ge of a channel, its barriers counted from H₂ in the gas were on average 0.33 eV too low (21%), and its energies to free an H atom 0.48 eV too high (18%). Some of the measured barriers count from H₂ dissolved in the oxide, which could move that first error by 0.1 eV (6%) either way. Those are all in Si, SiGe, SiC or SiO₂, and no other material's, passivant's or step's energy was checked. In 162 cases drawn at random, a wider search from another seed found a top over 0.1 eV lower in r²SCAN for 11, by up to 1.05 eV (65% of its barrier). In 124 cases, VASP's r²SCAN barrier on the same structures differed by 0.01 eV on average (0.9%).", "conventions": "The reaction energy is the end's less the start's. Each is this route's own local minimum, with the reactants or the products side by side, and their lowest form can lie well under it. Atoms keep their numbers in the clean stack, but for added ones and the site's own H, which follow those, and z runs across the layers. Each near atom is given in one periodic image, so a bond may cross the cell's edge. An IAO charge is an atom's charge in our DFT code's intrinsic atomic orbitals. This thin cell's gap is wider than the bulk's, so it can hold a carrier on atoms that it would leave in a thick layer.", "bonds_in_HSE06": {"broken": ["Si215–H245"], "formed": ["N158–H245"]}, "barrier_eV": {"HSE06": 2.2, "HISS": 2.45, "r²SCAN": 2.13}, "reverse_barrier_eV": {"HSE06": 1.81, "HISS": 1.95, "r²SCAN": 1.69}, "reaction_energy_eV": {"HSE06": 0.38, "HISS": 0.5, "r²SCAN": 0.44}, "agreement_of_the_functionals": {"spread_of_the_barrier": "0.32 eV, or 15% of HSE06's barrier", "all_give_the_reaction_energy_one_sign": true}, "paths": {"HSE06": {"distance_along_it_angstrom": [0.0, 0.51, 1.0, 1.58, 2.1, 2.84, 3.4], "uncorrected_energy_eV": [0.0, 0.07, 0.28, 1.07, 2.11, 0.54, 0.28], "lengths_angstrom": {"N158–H245": [2.65, 2.56, 2.39, 1.99, 1.45, 1.03, 1.03], "Si215–H245": [1.53, 1.56, 1.65, 1.69, 1.68, 2.08, 2.26]}}, "r²SCAN": {"distance_along_it_angstrom": [0.0, 0.49, 1.04, 1.59, 2.09, 2.76, 3.38], "uncorrected_energy_eV": [0.0, 0.05, 0.29, 1.1, 2.05, 0.66, 0.34], "lengths_angstrom": {"N158–H245": [2.66, 2.56, 2.36, 1.97, 1.46, 1.03, 1.03], "Si215–H245": [1.53, 1.56, 1.65, 1.67, 1.68, 2.06, 2.27]}}}, "hydrogen's_vibrations_in_r²SCAN": {"moving_atoms_with_all_others_held": ["H245"], "harmonic_modes_per_cm": {"start": [750, 790, 1845], "top": ["1419i", 982, 1502], "end": [1012, 1154, 3192]}, "zero_point_energy_to_add_eV": {"barrier": {"H": -0.056, "D": -0.04}, "reverse_barrier": {"H": -0.178, "D": -0.126}, "reaction_energy": {"H": 0.122, "D": 0.086}}}, "rates": {"about": "Estimates as (kT/h) exp(−barrier/kT), with any zero-point term above, and with no entropy or tunnelling. They are for atoms that already lie as at that end, so the supply of a reactant isn't in them. A barrier under 0.15 eV has none, nor has a path with no top between its ends, or an end that is held or that lies over a dip. The isotope ratio is from the harmonic partition functions of the modes above. An error of 0.1 eV is a factor of 18 at 125 °C, and of 6 at 400 °C.", "forward at 125 °C": {"log10_per_second": {"HSE06": -14.2, "HISS": -17.4, "r²SCAN": -13.3}, "spread_in_decades": 4.1, "rate_over_that_with_D_for_every_moving_H": 1.8}, "forward at 400 °C": {"log10_per_second": {"HSE06": -2.9, "HISS": -4.8, "r²SCAN": -2.4}, "spread_in_decades": 2.4, "rate_over_that_with_D_for_every_moving_H": 1.6}, "reverse at 125 °C": {"log10_per_second": {"HSE06": -7.7, "HISS": -9.5, "r²SCAN": -6.2}, "spread_in_decades": 3.3, "rate_over_that_with_D_for_every_moving_H": 4.7}, "reverse at 400 °C": {"log10_per_second": {"HSE06": 0.9, "HISS": -0.1, "r²SCAN": 1.8}, "spread_in_decades": 1.9, "rate_over_that_with_D_for_every_moving_H": 2.6}}, "electrons_in_HSE06": {"gap of Si, eV": 1.13, "start": {"iao_charges": {"H245": -0.2, "Si215": 1.41, "Si112": 0.7, "Si110": 0.69, "N158": -1.11}, "localised orbitals over the valence edge of Si": [{"eV": 0.13, "spin": "both", "filling": 0.0, "largest_shares": {"Si110": 0.34, "H245": 0.08, "Si92": 0.05}}]}, "top": {"iao_charges": {"H245": 0.15, "Si215": 1.36, "Si112": 0.65, "Si110": 0.42, "N158": -1.03}, "localised orbitals over the valence edge of Si": [{"eV": 0.16, "spin": "both", "filling": 0.0, "largest_shares": {"Si112": 0.33, "N128": 0.08}}]}, "end": {"iao_charges": {"H245": 0.32, "Si215": 1.16, "Si112": 0.65, "Si110": 0.39, "N158": -0.93}, "localised orbitals over the valence edge of Si": [{"eV": 0.24, "spin": "both", "filling": 0.0, "largest_shares": {"Si112": 0.34, "N128": 0.08, "Si110": 0.07}}]}}, "ends_in_HSE06": {"start": [{"atom": "H245", "bonds_angstrom": {"Si215": 1.53}}, {"atom": "Si215", "bonds_angstrom": {"H245": 1.53, "O235": 1.609, "N141": 1.703, "N158": 1.727}, "bond_angles_degrees": [107.9, 108.3, 109.0, 110.1, 110.7, 110.8]}, {"atom": "Si112", "bonds_angstrom": {"N128": 1.673, "Si103": 2.346, "Si104": 2.373}, "bond_angles_degrees": [116.5, 119.5, 121.8]}, {"atom": "Si110", "bonds_angstrom": {"N157": 1.725, "Si101": 2.32, "Si102": 2.34}, "bond_angles_degrees": [114.5, 118.6, 121.0]}, {"atom": "N158", "bonds_angstrom": {"Si215": 1.727, "Si195": 1.811, "Si216": 1.822}, "bond_angles_degrees": [107.4, 115.3, 132.7]}], "end": [{"atom": "H245", "bonds_angstrom": {"N158": 1.028}}, {"atom": "Si215", "bonds_angstrom": {"O235": 1.611, "N141": 1.75, "N158": 1.838}, "bond_angles_degrees": [101.5, 103.8, 105.5]}, {"atom": "Si112", "bonds_angstrom": {"N128": 1.68, "Si103": 2.334, "Si104": 2.362}, "bond_angles_degrees": [115.6, 121.1, 121.6]}, {"atom": "Si110", "bonds_angstrom": {"N157": 1.821, "Si101": 2.368, "Si102": 2.389}, "bond_angles_degrees": [104.8, 109.2, 110.3]}, {"atom": "N158", "bonds_angstrom": {"H245": 1.028, "Si215": 1.838, "Si195": 1.885, "Si216": 2.002}, "bond_angles_degrees": [99.7, 100.2, 100.2, 106.0, 112.6, 132.1]}]}, "near_atoms_in_HSE06_angstrom": {"start": {"H245": [-0.57, 1.35, -0.74], "N158": [-0.42, -0.32, 1.32], "Si215": [-0.88, 1.25, 0.76], "Si110": [-0.76, -0.82, -2.13], "N157": [-0.9, -2.1, -0.97], "Si216": [-1.44, -1.7, 0.71], "N141": [-0.06, 2.45, 1.63], "Si195": [0.55, -0.08, 2.84], "O227": [2.77, -0.97, -0.53], "O235": [-2.47, 1.39, 0.96], "N121": [2.19, 0.38, 2.46], "N138": [-3.07, -1.19, 0.65], "Si102": [1.25, -0.43, -3.25], "N166": [1.56, -3.09, 1.04], "Si191": [0.46, -2.74, 2.29], "N155": [-1.2, -2.91, 1.83], "Si180": [-3.25, 0.17, 1.73], "Si210": [2.96, -2.25, 0.48], "Si199": [0.79, 3.7, 0.77], "N153": [0.52, -1.62, 3.55], "Si112": [-0.71, 3.44, -1.9], "O223": [-2.57, -0.02, 3.2], "N128": [-0.61, 4.06, -0.35], "N151": [0.03, 1.05, 3.99], "Si101": [-2.66, -0.17, -3.29], "Si186": [-0.13, 2.58, 3.33]}, "top, those over 0.1 Å from the start": {"H245": [0.0, 0.0, 0.0], "Si110": [-0.69, -0.52, -1.81], "Si216": [-1.49, -1.79, 0.72], "Si101": [-2.56, -0.15, -3.23]}, "end, those over 0.1 Å from the start": {"H245": [0.54, -0.61, 0.69], "N158": [-0.26, -0.41, 1.3], "Si215": [-0.87, 1.14, 0.52], "Si110": [-0.75, -0.41, -1.75], "Si216": [-1.51, -1.85, 0.7], "N141": [-0.07, 2.36, 1.5], "Si195": [0.62, -0.1, 2.94], "O235": [-2.42, 1.26, 0.93], "N138": [-3.11, -1.28, 0.69], "Si102": [1.18, -0.36, -3.15], "Si101": [-2.58, -0.15, -3.24], "Si186": [-0.16, 2.55, 3.2]}}, "other_routes_in_r²SCAN": ["Its top lies 0.13 eV over the given one's."], "run_times": ["r²SCAN relaxation in our DFT code (244 atoms): 43 s on 16 vCPUs (AMD EPYC).", "r²SCAN single point with a search for lower states in our DFT code, 4 runs (244 atoms): 87 to 1,221 s each on 16 vCPUs (AMD EPYC, AMD EPYC 9755, Intel Xeon, Intel Xeon 6975P-C).", "sketches of the reaction's routes from a model of springs: 3 s on 2 vCPUs (Intel Xeon).", "searches for saddles and their ends with a learned potential, and not DFT (244 atoms): 29 s on one shared H100.", "r²SCAN single point in our DFT code, 4 runs (244 atoms): 37 to 52 s each on 16 vCPUs (AMD EPYC, Intel Xeon 6975P-C).", "r²SCAN relaxation of a reaction's end in our DFT code, 8 runs (244 atoms): 70 to 245 s each on 16 vCPUs (AMD EPYC, AMD EPYC 9755, Intel Xeon, Intel Xeon 6975P-C).", "r²SCAN elastic band in our DFT code, 2 runs (244 atoms): 1,049 to 1,665 s each on 16 vCPUs (AMD EPYC 9755, Intel Xeon Platinum 8488C).", "HSE06 relaxation in our DFT code (244 atoms): 251 s on 16 vCPUs (AMD EPYC).", "HSE06 single point with a search for lower states in our DFT code (244 atoms): 364 s on 32 vCPUs (AMD EPYC).", "HSE06 relaxation of a reaction's end in our DFT code, 2 runs (244 atoms): 307 to 495 s each on 16 vCPUs (AMD EPYC 9755, Intel Xeon).", "HSE06 elastic band in our DFT code (244 atoms): 3,088 s on 32 vCPUs (AMD EPYC 9755).", "HSE06 single point with a search for lower states in our DFT code, 3 runs (244 atoms): 29 to 35 s each on one H100.", "HISS single point with a search for lower states in our DFT code, 3 runs (244 atoms): 45 s each on one H100.", "HISS single point with a search for lower states in our DFT code (244 atoms): 365 s on 32 vCPUs (AMD EPYC).", "r²SCAN displacements of hydrogen in our DFT code, 3 runs (244 atoms): 149 to 258 s each on 16 vCPUs (AMD EPYC, AMD EPYC 9755, Intel Xeon 6975P-C)."]}